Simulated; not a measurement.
{"formula": "Sr2Cd(BO3)2", "space_group": "C2/m", "property": "effective masses", "method": {"name": "r²SCAN without spin–orbit coupling or phonons, as the bare bands' conductivity masses, averaged over each edge's carriers at 300 K", "program": "The DFT code and BoltzTraP2 26.3.1", "known_error": "In our tests against HSE06 with spin–orbit coupling, r²SCAN's mean masses were 8% off for the electrons of 12 semiconductors and 13% off for the holes of nine, which were mostly too light."}, "notes": ["A carrier's mass is the harmonic mean over directions.", "The distance to the next band is the least at one k-point, among the states within 0.1 eV of the edge.", "Coordinates of k are in the reciprocal axes of the conventional cell.", "The remaining notes are on the crystal's structure and ground state.", "The gap in r²SCAN is typically 20 to 30% too narrow, by our tests."], "values": {"electron_mass_mₑ": 0.47, "electron_masses_by_direction_mₑ": {"at 10° from c": 0.37, "along b": 0.49, "at 10° from the normal to the bc plane": 0.61}, "electron_density_of_states_mass_mₑ": 0.47, "effective_density_of_conduction_states_at_300_K_per_cm3": 8.2e+18, "conduction_bottom_at": "Γ", "distance_to_the_next_conduction_band_eV": 1.34, "hole_mass_mₑ": 1.8, "hole_masses_by_direction_mₑ": {"along b": 0.7, "at 8° from the normal to the ab plane": 6.1, "at 8° from a": 18}, "hole_density_of_states_mass_mₑ": 5.8, "effective_density_of_valence_states_at_300_K_per_cm3": 3.5e+20, "valence_top_at": "zone-boundary point k = (1, 0, 0)", "distance_to_the_next_valence_band_eV": 0.09}, "structure": {"cell": {"a": 9.296, "b": 5.224, "c": 6.36, "beta": 118.34}, "sites": [["Sr", "4i", 0.2047, 0, 0.6886], ["Cd", "2a", 0, 0, 0], ["B", "4i", 0.4532, 0, 0.2495], ["O", "4i", 0.2867, 0, 0.151], ["O", "8j", 0.0412, 0.273, 0.2978]], "relaxed_in": "r²SCAN", "starting_structure": "a calculated one, made by putting other elements into a structure from the Materials Project or the Crystallography Open Database and relaxing it with the learned potential PET-OMat"}, "ground_state": {"method": "r²SCAN", "program": "dft", "energy_above_hull_meV_per_atom": 0, "magnetic_order": "none"}, "run_times": {"this_property": ["r²SCAN single point with band energies (11 atoms, 72 k-points, bands at 113 k-points): 43 s on 4 vCPUs (Intel Xeon).", "r²SCAN single point with band energies, 4 runs (11 atoms, 72 k-points): from 7 s (bands at 296 k-points) to 19 s (bands at 256 k-points) on 16 vCPUs (Intel Xeon), summing to 42 s.", "BoltzTraP2, band interpolation and Boltzmann transport (11 atoms, 4 bands, 625 irreducible k-points): 8 s on 4 vCPUs (AMD EPYC).", "Together these used 15 vCPU-minutes."]}}